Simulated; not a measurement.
{"material": "amorphous Al₈₆La₈Y₆ oxynitride with 30% N", "nominal_atomic_percent": {"Al": 37.32, "La": 3.47, "N": 16.98, "O": 39.62, "Y": 2.6}, "how_its_cells_were_made": "The learned potential PET-MAD-S 1.6 cooled 6 melts of about 99 atoms (starting temperature 3400 to 3700 K) at 74 to 82 K/ps, with its pressure corrected to DFT's, to 45% of their starting temperature, and then to 300 K in a few ps. VASP, in r²SCAN+rVV10 without spin, then relaxed each glass's atoms and volume at 0 K. Springs kept the hot anions from pairing. So fast a quench leaves more disorder than a real glass has, and the composition may really crystallise or unmix.", "cell": "Number 5 of 6. One cell's values scatter about the glass's.", "atoms_in_the_cell": {"Al": 37, "La": 3, "N": 17, "O": 39, "Y": 3}, "structure": {"method": "A learned potential's quench, last relaxed in r²SCAN+rVV10 by our DFT code.", "cubic_cell_side_angstrom": 10.53, "positions_angstrom": {"Al": [[6.58, 10.38, 8.06], [7.04, 6.9, 4.65], [3.68, 2.61, 10.1], [9.88, 3.74, 5.09], [10.29, 0.45, 4.44], [8.16, 7.67, 8.49], [3.95, 3.69, 4.39], [8.46, 7.84, 0.64], [1.25, 2.18, 0.08], [0.42, 10.41, 1.59], [2.61, 1.25, 5.28], [1.81, 5.13, 9.85], [5.0, 2.5, 7.5], [10.02, 3.88, 8.42], [0.01, 9.62, 9.73], [4.34, 6.65, 5.5], [10.0, 6.77, 6.09], [1.27, 2.75, 2.98], [6.64, 4.64, 3.81], [4.57, 9.42, 5.93], [3.69, 10.42, 8.95], [5.44, 3.01, 1.67], [1.18, 1.39, 8.25], [4.43, 5.43, 8.52], [3.22, 0.37, 1.11], [10.33, 5.37, 1.55], [7.07, 5.11, 9.91], [9.85, 7.96, 3.35], [8.86, 2.92, 2.87], [1.58, 5.78, 3.93], [7.68, 9.22, 5.48], [5.83, 8.81, 10.48], [9.25, 10.4, 7.34], [8.08, 10.29, 2.37], [5.32, 5.92, 1.62], [1.52, 9.33, 6.76], [2.14, 8.96, 4.0]], "La": [[5.22, 8.72, 2.9], [8.34, 2.0, 10.29], [6.48, 1.6, 4.85]], "N": [[5.41, 3.41, 3.41], [0.4, 5.29, 5.28], [10.25, 2.25, 3.91], [5.74, 8.02, 5.23], [1.4, 10.3, 5.08], [2.53, 1.21, 9.55], [9.85, 9.82, 2.96], [0.0, 2.39, 9.32], [0.42, 10.25, 8.02], [1.51, 1.36, 1.7], [4.11, 9.56, 10.52], [8.72, 7.62, 4.78], [2.47, 2.76, 4.27], [6.05, 4.43, 0.74], [7.24, 9.15, 1.21], [4.49, 1.74, 0.95], [8.16, 3.87, 4.32]], "O": [[6.16, 5.47, 5.35], [3.78, 5.95, 7.02], [6.15, 5.43, 8.44], [9.34, 3.88, 1.44], [3.8, 6.55, 2.36], [9.75, 0.25, 0.34], [6.54, 6.26, 2.99], [7.78, 6.67, 10.06], [3.25, 5.39, 4.62], [0.86, 6.09, 0.37], [0.99, 4.81, 8.34], [8.36, 4.12, 9.14], [9.54, 3.44, 6.79], [7.12, 10.0, 3.86], [3.3, 9.58, 7.37], [6.65, 2.55, 6.99], [4.2, 0.4, 5.03], [3.34, 8.21, 5.05], [1.97, 2.0, 6.83], [2.3, 3.63, 0.12], [8.09, 0.64, 8.43], [8.79, 6.34, 7.38], [3.29, 6.04, 9.69], [5.1, 0.89, 8.38], [0.74, 7.83, 6.56], [1.2, 9.23, 0.46], [4.22, 3.57, 8.69], [4.32, 3.17, 6.05], [1.1, 7.53, 3.5], [8.36, 8.89, 7.17], [9.41, 6.94, 1.92], [1.03, 4.64, 2.66], [6.26, 10.19, 6.36], [6.5, 8.8, 8.86], [8.95, 0.22, 5.62], [5.31, 7.3, 0.59], [7.84, 1.58, 2.24], [2.97, 9.55, 2.51], [9.34, 8.39, 9.68]], "Y": [[2.85, 7.65, 0.69], [2.18, 4.29, 6.51], [7.53, 4.52, 6.9]]}}, "density": {"method": "The volume that VASP's r²SCAN+rVV10 gave after the learned potential's quench.", "known_error": "It was 4% from the measured density (root mean square) in 45 oxide glasses and dense films.", "g_per_cm3": 3.62}, "thermal_conductivity": {"method": "Calculated by the harmonic theory of Allen and Feldman, in r²SCAN+rVV10 without spin, by our plane-wave PAW DFT code. That relaxed the cell's atoms again at its volume, to 0.003 eV/Å, and found its force constants by perturbation theory, at 500 eV and Γ. They were interpolated to 4×4×4 wavevectors, with the long-ranged forces of the Born charges. A mode's diffusivity sums its couplings to the others by the heat flux, and we gave that sum's delta function a Gaussian's standard deviation of 1.5 meV, which is four spacings of the lower half of the modes. The modes have Bose–Einstein statistics, and the structure is frozen at every temperature. Anharmonicity, the long free paths of sound waves, any electrons' heat and a film's interfaces are left out.", "known_error": "It usually reads low, and it failed its check on films. For about 55 bulk oxide glasses at room temperature, it gave a median 0.8 of the measured value, and 0.65 to 1.1 for eight in ten. About a quarter of those were measured as diffusivities, which we multiplied by our own heat capacities. For 19 oxide and nitride films the median was 0.8 too, but that range was 0.5 to 1.6, and it predicted the changes between one laboratory's films no better than assuming none. In–Zn and In–Ga–Zn oxides read 0.45 to 0.75, and no oxide of Hf or Zr could be checked. Other temperatures are nearly unchecked, and the cold values can be much lower still, as Si₃N₄'s was at 100 K.", "at_300_k_w_per_m_k": 1.19, "along_x_y_and_z_at_300_k_w_per_m_k": [1.16, 1.15, 1.26], "by_temperature_w_per_m_k": {"100 K": 0.454, "150 K": 0.724, "200 K": 0.93, "250 K": 1.08, "300 K": 1.19, "400 K": 1.33, "500 K": 1.41, "600 K": 1.46}}, "dielectric_response": {"method": "Perturbation theory in r²SCAN+rVV10 by our DFT code, on a shifted 2×2×2 mesh, with the ions' part from the harmonic modes at Γ. One soft mode can dominate that part in a cell.", "known_error": "These weren't themselves checked against measurements. In 356 oxide cells both constants were a median 2% above those of a method in VASP, whose static constant erred by about 25% against measured oxides. That one was 1.6 to 1.8 times too high for five of nine films with much La or Zr, and only 0.4 to 0.6 of the four highest measured constants, those of Nb₂O₅, SrTa₂O₆, LaLuO₃ and a bismuth borate.", "electronic_dielectric_constant": 3.53, "static_dielectric_constant": 10.5, "mean_born_charges_e": {"Al": 2.65, "La": 3.9, "N": -2.34, "O": -2.07, "Y": 3.61}}, "run_times": ["r²SCAN+rVV10 relaxation, perturbation theory with a field and Allen–Feldman sums in our DFT code (99 atoms): 365 s on 16 vCPUs (AMD EPYC)."]}